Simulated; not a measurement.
{"material": "amorphous Si₆₇B₂₈Li₅ oxide", "family": "silicate glasses and oxynitrides", "design": {"base": "Si", "second": "B", "second_percent": 28, "third": "Li", "third_percent": 5, "fourth": null, "fourth_percent": 0, "nitrogen": 0}, "nominal_atomic_percent": {"B": 10.05, "Li": 1.8, "O": 64.09, "Si": 24.06}, "method": "The learned potential PET-MAD-S 1.6 cooled 6 melts of about 101 atoms (starting temperature 4400 to 4500 K) at 120 K/ps, with its pressure corrected to DFT's, to 45% of their starting temperature, and then to 300 K in a few ps. r²SCAN+rVV10 then relaxed each glass's atoms and volume at 0 K. Springs kept the hot anions from pairing. So fast a quench leaves more disorder than a real glass has, and the composition may really crystallise or unmix. VASP then calculated the cells in r²SCAN+rVV10 at one k-point, without spin. A cell counts as relaxed if no force is over 0.15 eV/Å. A learned potential proposes how the ions follow a strain or a field, and directions in which it slides are pinned. That can leave one cell's modulus a fifth too high. The moduli are Voigt's averages, an upper bound. Neighbours are counted within 1.32 times the cation's usual distance to its three nearest anions, and their means are over the cations. The mean bond length averages each kind of bond's median. The formation energy is from the elements' crystals and molecules, whose runs had their own cutoff and k-meshes, with no correction. The electrons' responses are plain r²SCAN's. The spectrum is of independent electrons on a finer mesh, with the empty bands raised by HSE06's shift. Tauc's line is fitted where α is 30,000 to 200,000 per cm, and no gap is given where it ends well below the cells' lowest transitions. The index is at 633 nm, from ε∞ in a finite field, with that spectrum's dispersion.", "check_against_measurements": {"summary": "Against measurements on dense films and bulk glasses of oxides and oxynitrides, this method's mean error, and its root-mean-square error in a change, were: density 1% low and 5% (45 cases); Young's modulus 18% low and 21% (29 cases); index 1% high and 3% (34 cases); dielectric constant κ 3% low and 37% (76 cases); Tauc gap 13% low and 23% (31 cases, and 1 with no value). Over amorphous materials of all sorts, they were 1% high and 2% for 50 bond lengths, and 1% high and 13% for 53 coordination numbers. No formation energy or thermal conductivity was compared.", "properties": {"density": {"bar": "met", "least_change_taken_as_resolved": "12%"}, "Young's modulus": {"bar": "missed, with an error in a change of 21% (23% among films), against a bar of 11% and 64% for predicting no change", "least_change_taken_as_resolved": "26%"}, "refractive index": {"bar": "missed, with an error in a change of 4.1% among films, against a bar of 3.5% and 19% for predicting no change", "least_change_taken_as_resolved": "7%"}, "dielectric constant κ": {"bar": "missed, with an error in a change of 37% (45% among films), against a bar of 15% and 90% for predicting no change", "least_change_taken_as_resolved": "57%"}, "Tauc gap": {"bar": "missed, with an error in a change of 23%, against a bar of 9% and 39% for predicting no change", "least_change_taken_as_resolved": "26%"}, "mean bond length": {"bar": "missed, with an error in a change of 2.7% among films, against a bar of 2% and 22% for predicting no change", "least_change_taken_as_resolved": "4%"}, "mean coordination number": {"bar": "missed, with an error in a change of 13% (15% among films), against a bar of 10% and 69% for predicting no change", "least_change_taken_as_resolved": "17%"}}}, "density_g_per_cm3": {"mean": 2.159, "standard_error": 0.031, "cells": 6}, "youngs_modulus_gpa": {"mean": 54.867, "standard_error": 2.431, "cells": 6}, "refractive_index": {"mean": 1.477, "standard_error": 0.009, "cells": 4}, "static_dielectric_constant": {"mean": 4.04, "standard_error": 0.099, "cells": 4}, "tauc_gap_ev": {"mean": 7.921, "standard_error": 0.076, "cells": 4}, "mean_coordination": {"mean": 3.719, "standard_error": 0.019, "cells": 6}, "mean_bond_length_angstrom": {"mean": 1.586, "standard_error": 0.004, "cells": 6}, "formation_energy_ev_per_atom": {"mean": -2.842, "standard_error": 0.003, "cells": 6}, "reuss_lower_bound_on_youngs_modulus_gpa": 43.49, "neighbours": {"B": {"O": {"number": 3.0, "median_distance_angstrom": 1.367}}, "Li": {"O": {"number": 3.818, "median_distance_angstrom": 2.091}}, "O": {"B": {"number": 0.473, "median_distance_angstrom": 1.367}, "Li": {"number": 0.109, "median_distance_angstrom": 2.091}, "Si": {"number": 1.504, "median_distance_angstrom": 1.619}}, "Si": {"O": {"number": 4.014, "median_distance_angstrom": 1.619}}}, "spectrum": {"note": "Near and below the gap it includes the defect states that so fast a quench leaves.", "photon_energy_ev": [6.9, 7.4, 7.9, 8.4, 8.9, 9.4, 9.9, 10.4, 10.9], "epsilon_2": [0.005, 0.016, 0.044, 0.098, 0.245, 0.571, 1.056, 1.355, 1.588]}, "notes_on_the_results": {"remarks": ["HSE06's highest filled and lowest empty levels at Γ, which may be a defect's, lie 6.36, 6.52, 5.51, 6.96 eV apart in the cells. It puts the six levels on each side of the gap 1.12 eV further apart, on average, than r²SCAN does.", "Tauc's line is fitted to the cells' mean r²SCAN spectrum of independent electrons, raised by that much, where α is 30,000 to 200,000 cm⁻¹. α first reaches 10,000 cm⁻¹ at 7.90 eV and 100,000 cm⁻¹ at 9.15 eV.", "The cells' own indices are 1.469, 1.505, 1.467, 1.468, and those cells' mean density is 2.174 g/cm³."]}, "run_times": ["melt and quench on the learned potential PET-MAD-S 1.6 (with VASP's single points, to correct its pressure), 6 runs (100 to 104 atoms): 5,326 to 6,188 s each on 4 vCPUs (AMD EPYC).", "r²SCAN+rVV10 relaxation in VASP, 6 runs (100 to 104 atoms): 149 to 527 s each on 16 vCPUs (AMD EPYC, Intel Xeon).", "r²SCAN response to a field in VASP, 4 runs (100 atoms): 741 to 1,072 s each on 16 vCPUs (AMD EPYC, Intel Xeon).", "r²SCAN response to a field in VASP (again, by damped steps, as the Born charges had missed their sum rule), 3 runs (100 atoms): 1,053 to 2,318 s each on 16 vCPUs (AMD EPYC, Intel Xeon).", "r²SCAN+rVV10 force constants in VASP, 4 runs (100 atoms): 359 to 1,148 s each on 16 vCPUs (AMD EPYC, Intel Xeon).", "r²SCAN+rVV10 elastic constants in VASP, 6 runs (100 to 104 atoms): 627 to 1,037 s each on 16 vCPUs (Intel Xeon).", "HSE06 levels in VASP, 4 runs (100 atoms): 57 to 182 s each on 16 vCPUs (AMD EPYC, Intel Xeon).", "r²SCAN optical spectrum in VASP, 4 runs (100 atoms): 354 to 514 s each on 16 vCPUs (AMD EPYC, Intel Xeon)."]}